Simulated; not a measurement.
{"formula": "LiGdOS", "space_group": "P4/nmm", "property": "Bader charges", "method": {"name": "r²SCAN, with Bader's analysis of the density", "program": "our DFT code", "known_error": "In our tests on over 100 crystals, our DFT code's and VASP's mean charges of an element differed by 0.01 e in the median, and by about 0.3 e at most, in perchlorates, where our DFT code's match a calculation with all the electrons."}, "notes": ["A Bader charge is not an oxidation state: in a salt it's usually smaller, and in an alloy it also counts how the atoms share the space.", "Our own script averages the atoms' charges, and gives any maximum of the density on a bond between two like atoms of a non-metal or metalloid to those atoms.", "The remaining notes are on the crystal's structure and ground state.", "The gap in r²SCAN is typically 20 to 30% too narrow, by our tests.", "r²SCAN can choose the wrong magnetic order, or give one to a crystal that really has none."], "values": {"mean_charges_e": {"Li": 0.87, "Gd": 2.09, "O": -1.35, "S": -1.61}, "mean_basin_volumes_Å3": {"Li": 3.3, "Gd": 15.7, "O": 12.3, "S": 32.8}}, "structure": {"origin_choice": 2, "cell": {"a": 3.863, "c": 8.596}, "sites": [["Li", "2a", 0.75, 0.25, 0], ["Gd", "2c", 0.25, 0.25, 0.3642], ["O", "2b", 0.75, 0.25, 0.5], ["S", "2c", 0.25, 0.25, 0.83]], "relaxed_in": "r²SCAN", "starting_structure": "a calculated one from the Open Quantum Materials Database"}, "ground_state": {"method": "r²SCAN", "program": "our DFT code", "energy_above_hull_meV_per_atom": 41, "magnetic_order": "antiferromagnetic"}, "run_times": {"this_property": ["Our DFT code, r²SCAN single point with Bader charges (8 atoms, 294 k-points, spin-polarised): 52 s on 4 vCPUs (Intel Xeon)."]}}